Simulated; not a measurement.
{"formula": "Sr2Ag2TeSeF2", "space_group": "P4mm", "property": "band gap under pressure", "method": {"name": "r²SCAN, from cells of slightly less and more volume with the shape and atoms relaxed, at 0 K", "program": "dft", "known_error": "In our tests of r²SCAN on nine mostly stiff crystals without moments, the gap's dE/d ln V was on average 1.0 eV from the measured one and its dE/dP 7 meV per GPa, though a soft crystal's error per GPa can be many times that."}, "notes": ["The slopes leave out spin–orbit coupling, which can change them.", "The remaining notes are on the crystal's structure and ground state.", "r²SCAN puts Cu's and Ag's filled d levels too high, so such a compound's gap is typically 0.6 to 1.1 eV too narrow, and can close.", "With spin–orbit coupling a gap in r²SCAN is usually too narrow, so it needn't be nearer the real one than the gap without."], "values": {"gap_slope_with_pressure_meV_per_GPa": 53.2, "gap_slope_with_log_volume_eV": -2.9, "least_direct_gap_slope_with_log_volume_eV": -2.9, "hydrostatic_bulk_modulus_GPa": 54.5}, "structure": {"cell": {"a": 4.245, "c": 9.521}, "sites": [["Ag", "2c", 0.5, 0, 0], ["Sr", "1a", 0, 0, 0.3356], ["Sr", "1b", 0.5, 0.5, 0.6172], ["Te", "1a", 0, 0, 0.794], ["Se", "1b", 0.5, 0.5, 0.1902], ["F", "2c", 0.5, 0, 0.4791]], "relaxed_in": "r²SCAN", "starting_structure": "a calculated one from the Open Quantum Materials Database"}, "ground_state": {"method": "r²SCAN", "program": "dft", "energy_above_hull_meV_per_atom": 17, "band_gap_eV": 1.51, "band_gap_with_spin_orbit_eV": 1.35, "magnetic_order": "none"}, "notes_on_the_results": {"notes": ["With 2% less and more volume (steps of 0.02 in ln V), and the shape and atoms relaxed, the pressure changes by +1.14 and −1.04 GPa, which is a bulk modulus of 54.5 GPa. Each 1% of volume changes a by 0.25% and c by 0.50%.", "The r²SCAN gap changes by +58 meV when squeezed and by −58 meV when stretched, so dE/d ln V is −2.90 eV and dE/dP is 53.2 meV per GPa.", "The gap stays direct, so the least direct gap has nearly the same slope."]}, "run_times": {"this_property": ["r²SCAN relaxation in a fixed cell, 7 runs (8 atoms, 216 k-points): from 20 s (2 steps) to 35 s (4 steps) on 4 vCPUs (AMD EPYC), summing to 3.0 min.", "r²SCAN single point with band energies, 3 runs (8 atoms, 64 k-points, bands at 30 k-points): 11 to 12 s each on 4 vCPUs (AMD EPYC), summing to 35 s.", "Together these used 14 vCPU-minutes."]}}